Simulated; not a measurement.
{"series": "Wet etching of Si(OH)₃–OSi(OH)₃, with 1 further water molecule", "what_changes": "the etchant", "about": "These values are gathered from the members' own records, and the series may have further members that aren't given here. A pair of members is compared in the methods that have both. The methods disagree on it if two put it in opposite orders, each by more than any stated margin, and it's otherwise too close to tell if one is within that margin. Signs are counted likewise. A percentage is null where the mean size is within the margin. Agreement between methods doesn't show that they're right.", "quantities": [{"quantity": "the free-energy barrier at 25 °C, in kJ/mol, as the largest rise from the separate reactants, their complex or an intermediate", "methods_and_checks": ["Each cluster is a free molecule, whose name gives the bond that breaks after a dash, or as atoms 1 and 2 of its SMILES, and one step's rate isn't a film's etch rate. The functionals' values are def2-TZVPD single points by PySCF 2.15.1, in SMD water unless another continuum is named, on B3LYP-D4's structures, which a learned potential proposed, and with B3LYP-D4's vibrations. Any CCSD(T) is Psi4 1.11's DLPNO, with MP2's correction to the basis limit and ωB97M-V's solvation. The separate reactants are the cluster alone, and the etchant with its waters, each at 1 mol/L but for water, which is pure. Every method's barrier is along the path whose top is the lowest found by ωB97M-V, though it may start from a minimum beside that path, and every method's highest free energy is on that same path, which needn't be the lowest by the other methods. These calculations missed their check against measurements. ωB97M-V's barriers are 13 kJ/mol (17%) off on average for molecules in water, and order 49 of 53 clearly different pairs rightly, but its differences are about as far off as the measured ones are large. Against films' etch rates it's 27 kJ/mol (30%) off for Si, Ge and their compounds, and 44 (54%) too low for metals' oxides. It orders only 24 of 35 clear pairs of films rightly, and wrongly makes nitride faster than silica in dilute HF, and Ge slower than Si in H₂O₂.", {"for": ["OH⁻", "H₃O⁺ (hydrolysis)", "F⁻", "HF₂⁻"], "about": "The continuum alone hydrates a small ion too weakly, so with few waters the separate reactants lie too high, by tens of kJ/mol where there are none, and the levels above them are too low. The barrier can still be much higher, with so little water to carry a proton or hydrate the group that leaves."}, {"for": ["OH⁻", "H₃O⁺ (hydrolysis)"], "about": "Water's own path also runs in such a bath, so a barrier above water's doesn't mean that this etchant slows the step."}], "members": [{"member": "water", "note": "Associative.", "ωB97M-V": 108.0, "PBE0-D3(BJ)": 106.3, "r²SCAN-D4": 98.4, "LC-ωPBE-D3(BJ)": 108.6, "CCSD(T)": 117.2, "ωB97M-V in C-PCM": 110.7}, {"member": "OH⁻", "note": "Associative.", "ωB97M-V": 51.6, "PBE0-D3(BJ)": 58.5, "r²SCAN-D4": 54.4, "LC-ωPBE-D3(BJ)": 54.6, "CCSD(T)": 55.0, "ωB97M-V in C-PCM": 50.3}, {"member": "H₃O⁺ (hydrolysis)", "note": "Associative.", "ωB97M-V": 83.0, "PBE0-D3(BJ)": 84.9, "r²SCAN-D4": 84.3, "LC-ωPBE-D3(BJ)": 85.9, "CCSD(T)": 87.4, "ωB97M-V in C-PCM": 73.3}, {"member": "HF", "note": "Associative.", "ωB97M-V": 65.9, "PBE0-D3(BJ)": 67.9, "r²SCAN-D4": 57.6, "LC-ωPBE-D3(BJ)": 70.1, "CCSD(T)": 77.7, "ωB97M-V in C-PCM": 72.6}, {"member": "F⁻", "note": "Associative.", "ωB97M-V": 47.4, "PBE0-D3(BJ)": 52.8, "r²SCAN-D4": 50.6, "LC-ωPBE-D3(BJ)": 52.0, "CCSD(T)": 43.9, "ωB97M-V in C-PCM": 50.1}, {"member": "HF₂⁻", "note": "Associative.", "ωB97M-V": 37.1, "PBE0-D3(BJ)": 44.6, "r²SCAN-D4": 42.6, "LC-ωPBE-D3(BJ)": 39.3, "CCSD(T)": 37.0, "ωB97M-V in C-PCM": 38.4}, {"member": "H₃PO₄", "note": "Associative.", "ωB97M-V": 76.6, "PBE0-D3(BJ)": 80.3, "r²SCAN-D4": 75.6, "LC-ωPBE-D3(BJ)": 74.8, "ωB97M-V in C-PCM": 80.7}], "agreement": {"margin": 4.0, "all methods": {"on_each_member's_sign": {"agree": 7, "disagree": 0}, "on_each_pair's_order": {"agree": 17, "disagree": 1, "too_close_to_tell": 3}}, "PBE0-D3(BJ) against ωB97M-V": {"on_each_member's_sign": {"agree": 7, "disagree": 0}, "on_each_pair's_order": {"agree": 21, "disagree": 0}, "mean_difference": 3.67, "mean_absolute_difference_as_percent_of_the_mean_size": 6.2, "mean_absolute_difference_in_changes_between_members_as_percent_of_their_mean_size": 13.3}, "r²SCAN-D4 against ωB97M-V": {"on_each_member's_sign": {"agree": 7, "disagree": 0}, "on_each_pair's_order": {"agree": 19, "disagree": 0, "too_close_to_tell": 2}, "mean_difference": -0.871, "mean_absolute_difference_as_percent_of_the_mean_size": 6.8, "mean_absolute_difference_in_changes_between_members_as_percent_of_their_mean_size": 23.3}, "LC-ωPBE-D3(BJ) against ωB97M-V": {"on_each_member's_sign": {"agree": 7, "disagree": 0}, "on_each_pair's_order": {"agree": 20, "disagree": 0, "too_close_to_tell": 1}, "mean_difference": 2.24, "mean_absolute_difference_as_percent_of_the_mean_size": 4.1, "mean_absolute_difference_in_changes_between_members_as_percent_of_their_mean_size": 8.8}, "ωB97M-V in C-PCM against ωB97M-V": {"on_each_member's_sign": {"agree": 7, "disagree": 0}, "on_each_pair's_order": {"agree": 18, "disagree": 1, "too_close_to_tell": 2}, "mean_difference": 0.929, "mean_absolute_difference_as_percent_of_the_mean_size": 6.1, "mean_absolute_difference_in_changes_between_members_as_percent_of_their_mean_size": 19.9}, "CCSD(T) against ωB97M-V": {"on_each_member's_sign": {"agree": 6, "disagree": 0}, "on_each_pair's_order": {"agree": 15, "disagree": 0}, "mean_difference": 4.2, "mean_absolute_difference_as_percent_of_the_mean_size": 8.2, "mean_absolute_difference_in_changes_between_members_as_percent_of_their_mean_size": 22.2}}}, {"quantity": "the path's highest free energy above the separate reactants at 25 °C, in kJ/mol", "methods_and_checks": ["Each cluster is a free molecule, whose name gives the bond that breaks after a dash, or as atoms 1 and 2 of its SMILES, and one step's rate isn't a film's etch rate. The functionals' values are def2-TZVPD single points by PySCF 2.15.1, in SMD water unless another continuum is named, on B3LYP-D4's structures, which a learned potential proposed, and with B3LYP-D4's vibrations. Any CCSD(T) is Psi4 1.11's DLPNO, with MP2's correction to the basis limit and ωB97M-V's solvation. The separate reactants are the cluster alone, and the etchant with its waters, each at 1 mol/L but for water, which is pure. Every method's barrier is along the path whose top is the lowest found by ωB97M-V, though it may start from a minimum beside that path, and every method's highest free energy is on that same path, which needn't be the lowest by the other methods. These calculations missed their check against measurements. ωB97M-V's barriers are 13 kJ/mol (17%) off on average for molecules in water, and order 49 of 53 clearly different pairs rightly, but its differences are about as far off as the measured ones are large. Against films' etch rates it's 27 kJ/mol (30%) off for Si, Ge and their compounds, and 44 (54%) too low for metals' oxides. It orders only 24 of 35 clear pairs of films rightly, and wrongly makes nitride faster than silica in dilute HF, and Ge slower than Si in H₂O₂.", {"for": ["OH⁻", "H₃O⁺ (hydrolysis)", "F⁻", "HF₂⁻"], "about": "The continuum alone hydrates a small ion too weakly, so with few waters the separate reactants lie too high, by tens of kJ/mol where there are none, and the levels above them are too low. The barrier can still be much higher, with so little water to carry a proton or hydrate the group that leaves."}, {"for": ["OH⁻", "H₃O⁺ (hydrolysis)"], "about": "Water's own path also runs in such a bath, so a barrier above water's doesn't mean that this etchant slows the step."}], "members": [{"member": "water", "ωB97M-V": 108.0, "PBE0-D3(BJ)": 104.3, "r²SCAN-D4": 95.8, "LC-ωPBE-D3(BJ)": 108.6, "CCSD(T)": 117.2, "ωB97M-V in C-PCM": 110.7}, {"member": "OH⁻", "ωB97M-V": -1.0, "PBE0-D3(BJ)": 0.6, "r²SCAN-D4": -6.9, "LC-ωPBE-D3(BJ)": 5.1, "CCSD(T)": 2.7, "ωB97M-V in C-PCM": -19.5}, {"member": "H₃O⁺ (hydrolysis)", "ωB97M-V": 83.0, "PBE0-D3(BJ)": 84.9, "r²SCAN-D4": 84.3, "LC-ωPBE-D3(BJ)": 85.9, "CCSD(T)": 87.4, "ωB97M-V in C-PCM": 73.3}, {"member": "HF", "ωB97M-V": 65.9, "PBE0-D3(BJ)": 67.9, "r²SCAN-D4": 57.6, "LC-ωPBE-D3(BJ)": 70.1, "CCSD(T)": 77.7, "ωB97M-V in C-PCM": 72.6}, {"member": "F⁻", "ωB97M-V": 9.7, "PBE0-D3(BJ)": 12.0, "r²SCAN-D4": 2.2, "LC-ωPBE-D3(BJ)": 20.9, "CCSD(T)": 7.6, "ωB97M-V in C-PCM": 7.6}, {"member": "HF₂⁻", "ωB97M-V": 27.7, "PBE0-D3(BJ)": 30.7, "r²SCAN-D4": 23.2, "LC-ωPBE-D3(BJ)": 36.5, "CCSD(T)": 30.2, "ωB97M-V in C-PCM": 27.5}, {"member": "H₃PO₄", "ωB97M-V": 72.0, "PBE0-D3(BJ)": 68.3, "r²SCAN-D4": 62.5, "LC-ωPBE-D3(BJ)": 70.5, "ωB97M-V in C-PCM": 70.2}], "agreement": {"margin": 4.0, "all methods": {"on_each_member's_sign": {"agree": 5, "disagree": 1, "too_close_to_tell": 1}, "on_each_pair's_order": {"agree": 18, "disagree": 0, "too_close_to_tell": 3}}, "PBE0-D3(BJ) against ωB97M-V": {"on_each_member's_sign": {"agree": 6, "disagree": 0, "too_close_to_tell": 1}, "on_each_pair's_order": {"agree": 20, "disagree": 0, "too_close_to_tell": 1}, "mean_difference": 0.486, "mean_absolute_difference_as_percent_of_the_mean_size": 5.0, "mean_absolute_difference_in_changes_between_members_as_percent_of_their_mean_size": 6.3}, "r²SCAN-D4 against ωB97M-V": {"on_each_member's_sign": {"agree": 5, "disagree": 0, "too_close_to_tell": 2}, "on_each_pair's_order": {"agree": 21, "disagree": 0}, "mean_difference": -6.66, "mean_absolute_difference_as_percent_of_the_mean_size": 13.4, "mean_absolute_difference_in_changes_between_members_as_percent_of_their_mean_size": 10.2}, "LC-ωPBE-D3(BJ) against ωB97M-V": {"on_each_member's_sign": {"agree": 6, "disagree": 0, "too_close_to_tell": 1}, "on_each_pair's_order": {"agree": 20, "disagree": 0, "too_close_to_tell": 1}, "mean_difference": 4.61, "mean_absolute_difference_as_percent_of_the_mean_size": 9.6, "mean_absolute_difference_in_changes_between_members_as_percent_of_their_mean_size": 11.1}, "ωB97M-V in C-PCM against ωB97M-V": {"on_each_member's_sign": {"agree": 6, "disagree": 0, "too_close_to_tell": 1}, "on_each_pair's_order": {"agree": 18, "disagree": 0, "too_close_to_tell": 3}, "mean_difference": -3.27, "mean_absolute_difference_as_percent_of_the_mean_size": 11.4, "mean_absolute_difference_in_changes_between_members_as_percent_of_their_mean_size": 19.8}, "CCSD(T) against ωB97M-V": {"on_each_member's_sign": {"agree": 5, "disagree": 0, "too_close_to_tell": 1}, "on_each_pair's_order": {"agree": 15, "disagree": 0}, "mean_difference": 4.92, "mean_absolute_difference_as_percent_of_the_mean_size": 11.4, "mean_absolute_difference_in_changes_between_members_as_percent_of_their_mean_size": 11.2}}}, {"quantity": "the free energy of the whole reaction with the neutral reagent, between separate molecules with no explicit water at 25 °C, in kJ/mol", "methods_and_checks": ["Each cluster is a free molecule, whose name gives the bond that breaks after a dash, or as atoms 1 and 2 of its SMILES, and one step's rate isn't a film's etch rate. The functionals' values are def2-TZVPD single points by PySCF 2.15.1, in SMD water unless another continuum is named, on B3LYP-D4's structures, which a learned potential proposed, and with B3LYP-D4's vibrations. Any CCSD(T) is Psi4 1.11's DLPNO, with MP2's correction to the basis limit and ωB97M-V's solvation. The separate reactants are the cluster alone, and the etchant with its waters, each at 1 mol/L but for water, which is pure.", "Against eight measured equilibria, ωB97M-V's net reactions are 28 kJ/mol (109%) too favourable for the four in which HF replaces a borate's OH, and 6 (47%) off on average for the rest.", {"for": ["HF"], "about": "Against the NBS tables (Wagman et al., J. Phys. Chem. Ref. Data 11, Suppl. 2, 1982), ωB97M-V in SMD hydrates a lone HF 14 kJ/mol (43%) too weakly, and a water 4 kJ/mol (16%) too strongly, which by itself makes the side with HF too high."}], "members": [{"member": "water", "ωB97M-V": 0.0, "PBE0-D3(BJ)": 0.2, "r²SCAN-D4": -0.7, "LC-ωPBE-D3(BJ)": 1.8, "CCSD(T)": 1.7, "ωB97M-V in C-PCM": 1.0}, {"member": "HF", "ωB97M-V": -34.1, "PBE0-D3(BJ)": -32.7, "r²SCAN-D4": -37.0, "LC-ωPBE-D3(BJ)": -31.2, "CCSD(T)": -33.4, "ωB97M-V in C-PCM": -30.8}, {"member": "H₃PO₄", "ωB97M-V": 7.5, "PBE0-D3(BJ)": 7.2, "r²SCAN-D4": 7.6, "LC-ωPBE-D3(BJ)": 7.4, "CCSD(T)": 7.5, "ωB97M-V in C-PCM": 6.6}], "agreement": {"margin": 4.0, "all methods": {"on_each_member's_sign": {"agree": 2, "disagree": 0, "too_close_to_tell": 1}, "on_each_pair's_order": {"agree": 3, "disagree": 0}}, "PBE0-D3(BJ) against ωB97M-V": {"on_each_member's_sign": {"agree": 2, "disagree": 0, "too_close_to_tell": 1}, "on_each_pair's_order": {"agree": 3, "disagree": 0}, "mean_difference": 0.433, "mean_absolute_difference_as_percent_of_the_mean_size": 4.6, "mean_absolute_difference_in_changes_between_members_as_percent_of_their_mean_size": 4.1}, "r²SCAN-D4 against ωB97M-V": {"on_each_member's_sign": {"agree": 2, "disagree": 0, "too_close_to_tell": 1}, "on_each_pair's_order": {"agree": 3, "disagree": 0}, "mean_difference": -1.17, "mean_absolute_difference_as_percent_of_the_mean_size": 8.9, "mean_absolute_difference_in_changes_between_members_as_percent_of_their_mean_size": 7.2}, "LC-ωPBE-D3(BJ) against ωB97M-V": {"on_each_member's_sign": {"agree": 2, "disagree": 0, "too_close_to_tell": 1}, "on_each_pair's_order": {"agree": 3, "disagree": 0}, "mean_difference": 1.53, "mean_absolute_difference_as_percent_of_the_mean_size": 11.5, "mean_absolute_difference_in_changes_between_members_as_percent_of_their_mean_size": 7.2}, "CCSD(T) against ωB97M-V": {"on_each_member's_sign": {"agree": 2, "disagree": 0, "too_close_to_tell": 1}, "on_each_pair's_order": {"agree": 3, "disagree": 0}, "mean_difference": 0.8, "mean_absolute_difference_as_percent_of_the_mean_size": 5.8, "mean_absolute_difference_in_changes_between_members_as_percent_of_their_mean_size": 4.1}, "ωB97M-V in C-PCM against ωB97M-V": {"on_each_member's_sign": {"agree": 2, "disagree": 0, "too_close_to_tell": 1}, "on_each_pair's_order": {"agree": 3, "disagree": 0}, "mean_difference": 1.13, "mean_absolute_difference_as_percent_of_the_mean_size": 12.5, "mean_absolute_difference_in_changes_between_members_as_percent_of_their_mean_size": 10.1}}}]}